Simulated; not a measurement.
{"film": "amorphous HfAl₂O₅", "guest": "Be", "charge": "+2", "method": "Plane-wave PAW DFT in our DFT code, at Γ, in fixed periodic cells with one added atom of the guest. Many starts were proposed by a learned potential, and r²SCAN found every structure here, with a cutoff of 330 eV, coarse grids and a held total spin. Energies are single points at those structures, with a free spin and the program's search for lower electronic states, in r²SCAN, r²SCAN+rVV10 and PBEsol at 570 eV, and in HSE06 and DD-PBE0 at 510 eV. (The cutoffs are smooth, and the program's warnings quote their upper ends, 10% higher.) Another method may prefer another site, spin or path than r²SCAN's. DD-PBE0 is PBE0 with 1/ε∞ of exact exchange, here 0.3. A full shell with a wide gap was tested for a magnetic state only in r²SCAN. There is no spin–orbit coupling, and no thermal or zero-point term. A cell's highest filled and lowest empty Kohn–Sham levels are given where they lie at the guest, shifted for its images, which can put them outside the gap.", "cells": "The film is modelled by 6 periodic cells, with no surface, which were chosen from 8 for a low energy and a wide gap. First the learned potential PET-MAD-S 1.6 quenched them from the melt at a median rate of about 70 K/ps, with springs to keep hot anions from pairing. r²SCAN, in an earlier build of our DFT code, then aged each by keeping whichever of over 100 local disturbances lowered it, and r²SCAN+rVV10 relaxed it to zero stress. This record uses 2 of them.", "check_against_measurements": "This film and charge haven't been checked. In the method's main check, which it missed, singly charged ions' barriers in SiO₂ and As₂Se₃ were about a quarter too low. Six looser comparisons were from 56% too low to 31% too high, and four disputed or doubtful measurements were missed by factors of 2 to 9.", "known_errors": "Cells' barriers scatter by a median 21% of their mean. A missed chain leaves a barrier too high, and a missed site too low. Searched twice as hard from another seed, 11 barriers under 2.8 eV moved by a mean of 7% (37% at worst). Higher ones are usually too high: 11 moved by a mean of 12% (39% at worst), mostly downwards. The RPA, at r²SCAN's structures, differed from 113 full shells' barriers by a mean of 4%, and VASP's r²SCAN from 14 barriers by 1%. In cells four times as large, 9 barriers at charge +1 moved by a mean of 1.4%, and 3 other saddles weren't found again. Real films have rarer and deeper traps, and other defects, than a few small cells do.", "film_alone": {"atoms_in_a_cell": {"Al": 28, "Hf": 14, "O": 70}, "density_g_per_cm3": 5.83, "r²SCAN_permittivity_at_Γ_as_a_median_of_three_cells": {"static": 13.56, "optical": 3.38}, "gap_at_Γ_eV": {"r²SCAN": 4.77, "r²SCAN+rVV10": 4.72, "PBEsol": 4.12, "HSE06": 5.89, "DD-PBE0": 7.15}}, "definitions": "A cell's barrier is the highest top on the lowest chain of hops found that takes the guest from its lowest site to a site at least 10 Å away, and counts from the lowest site. The search, in r²SCAN, pulled the guest from the low sites in many directions, ran elastic bands between some of them, converged the saddles that mattered, and relaxed to both sides of each. The other methods were run only at the first site and r²SCAN's one or two highest tops, so they can miss their own highest. It's that atom's own barrier, with no field and no other defect. The charge is the whole cell's, and the barrier has no correction for its images. The film's strain energy is that of its atoms as they stand, with the guest taken away, over the untouched film. Its lasting change compares the last site with the first, each emptied and relaxed. Two of the film's atoms count as bonded up to 0.33 Å over their covalent radii's sum, unless both are Si, Ge, B or P and they share two or more N, O or C neighbours. A bond is listed as broken or made only if their distance also changes by over 0.5 Å, and a metal's contacts with metals, Si or Ge aren't listed.", "this_charge's_mean_energy_over_the_stablest_at_mid-gap_eV": {"r²SCAN": 0.0, "HSE06": 0.0}, "mean_barrier_eV": {"r²SCAN": 2.97, "r²SCAN+rVV10": 3.0, "PBEsol": 2.93, "HSE06": 2.9, "DD-PBE0": 2.9}, "methods_spread_percent_of_r²SCAN's": 3, "methods_agree_on_the_cells'_order": true, "rates": {"about": "log₁₀ of the rate a second of such a move, from each method's mean barrier, with an assumed prefactor of 10¹³ a second, no field, and the film and the charge unchanged. An error of 0.2 eV is 1.5 powers of ten at 400 °C.", "100 °C": {"r²SCAN": -27.1, "r²SCAN+rVV10": -27.5, "PBEsol": -26.6, "HSE06": -26.2, "DD-PBE0": -26.2, "r²SCAN's_slowest_and_fastest_cells": [-33.3, -20.8]}, "400 °C": {"r²SCAN": -9.2, "r²SCAN+rVV10": -9.5, "PBEsol": -8.9, "HSE06": -8.7, "DD-PBE0": -8.7, "r²SCAN's_slowest_and_fastest_cells": [-12.7, -5.8]}}, "by_cell": {"cell 1": {"search": "12 paths that a learned potential proposed, 197 pulls and 16 bands met 150 sites and 56 converged saddles, in 11,870 force calls, of which the last 4,999 gained little or nothing.", "barrier_eV": {"r²SCAN": 3.43, "r²SCAN+rVV10": 3.46, "PBEsol": 3.38, "HSE06": 3.37, "DD-PBE0": 3.38}, "r²SCAN": {"lowest_site": {"film's_bonds_changed": {"broken": {"Al–O": 10, "Hf–O": 4}, "made": {"Al–O": 5, "Hf–O": 5}}, "neighbours_Å": "O 1.58, O 1.63, O 1.65, O 1.82", "guest's_Bader_charge_e": 1.76, "cell's_moment_μB": 0, "film's_strain_energy_eV": 2.18, "atoms_within_3.6_Å_of_the_guest_xyz": "O 0.61 1.02 1.03; O -1.10 0.60 -1.05; O 0.99 -1.06 -0.80; O -1.11 -1.19 0.82; Hf -2.85 -0.12 -0.06; Al 1.27 -0.61 -2.56; O 2.16 -1.14 1.64; Hf -0.32 -2.89 -0.40; Al -0.48 1.83 2.28; Al 2.52 -1.66 0.02; O -2.33 1.66 0.94; Al 2.55 0.67 1.69; Al -0.93 -1.50 2.61; O 0.41 2.92 -1.18; O 2.04 1.07 -2.25; Hf -1.58 2.78 -0.85; O -0.45 -1.75 -2.77; O 3.31 0.31 -0.13; Al 1.32 3.04 0.34; O -0.85 0.17 3.33"}, "highest_top": {"distance_from_the_lowest_site_Å": 3.4, "film's_bonds_changed_since_then": {"broken": {"Al–O": 4, "Hf–O": 2}, "made": {"Al–O": 2, "Hf–O": 3}}, "neighbours_Å": "O 1.49, O 1.70, O 1.71, Al 2.19", "guest's_Bader_charge_e": 1.76, "cell's_moment_μB": 0, "film's_strain_energy_eV": 3.14, "atoms_within_3.6_Å_of_the_guest_xyz": "O -1.43 -0.35 0.19; O 0.72 0.38 1.49; O -0.02 1.57 -0.67; Al 1.48 1.58 0.33; O 0.62 -1.83 -1.16; O 2.37 0.30 -0.45; Hf -2.13 1.80 -0.26; O -0.40 -2.58 1.16; Al 2.00 -0.85 -1.85; Hf -0.92 -1.11 2.51; Hf -1.69 -2.37 -0.50; O 1.25 0.47 -2.85; O -1.76 2.19 1.74; O -2.26 1.05 -2.25; Al 1.92 0.08 2.84; O -1.77 -1.86 -2.50"}, "hops": [{"top_eV": 3.43, "neighbours_at_the_top_Å": "O 1.49, O 1.70, O 1.71, Al 2.19", "next_site_eV": 1.64, "neighbours_there_Å": "O 1.65, O 1.67, O 1.69, O 1.71", "guest_moves_Å": 5.2, "film's_largest_move_Å": 1.1, "lesser_sites_passed": 3}, {"top_eV": 1.8, "neighbours_at_the_top_Å": "O 1.65, O 1.68, O 1.70, O 1.71", "next_site_eV": 1.62, "neighbours_there_Å": "O 1.67, O 1.68, O 1.71, O 1.71", "guest_moves_Å": 0.1, "film's_largest_move_Å": 0.9}, {"top_eV": 2.79, "neighbours_at_the_top_Å": "O 1.61, O 1.66, O 1.72", "next_site_eV": 2.57, "neighbours_there_Å": "O 1.60, O 1.68, O 1.69, O 1.86", "guest_moves_Å": 2.3, "film's_largest_move_Å": 0.5, "lesser_sites_passed": 1}, {"top_eV": 2.91, "neighbours_at_the_top_Å": "O 1.55, O 1.55, O 1.72, O 1.91, Hf 2.48", "next_site_eV": 2.75, "neighbours_there_Å": "O 1.51, O 1.54, O 1.59", "guest_moves_Å": 1.6, "film's_largest_move_Å": 0.5}, {"top_eV": 3.23, "neighbours_at_the_top_Å": "O 1.56, O 1.60, O 1.67, O 2.18", "next_site_eV": 0.98, "neighbours_there_Å": "O 1.65, O 1.67, O 1.70, O 1.76", "guest_moves_Å": 1.6, "film's_largest_move_Å": 1.9, "lesser_sites_passed": 3}, {"top_eV": 2.82, "neighbours_at_the_top_Å": "O 1.68, O 1.69, O 1.76, O 2.15", "next_site_eV": 1.06, "neighbours_there_Å": "O 1.58, O 1.62, O 1.68, O 1.78", "guest_moves_Å": 3.0, "film's_largest_move_Å": 1.1}], "film's_bonds_changed_at_the_end": {"broken": {"Al–O": 5, "Hf–O": 3}, "made": {"Al–O": 6, "Hf–O": 3}}, "lasting_change_in_the_film_eV": 0.42}}, "cell 2": {"search": "7 paths that a learned potential proposed, 182 pulls and 16 bands met 133 sites and 36 converged saddles, in 8,148 force calls, of which the last 3,774 gained little or nothing.", "barrier_eV": {"r²SCAN": 2.51, "r²SCAN+rVV10": 2.54, "PBEsol": 2.47, "HSE06": 2.42, "DD-PBE0": 2.42}, "r²SCAN": {"lowest_site": {"film's_bonds_changed": {"broken": {"Al–O": 1, "Hf–O": 7}, "made": {"Al–O": 1, "Hf–O": 5}}, "neighbours_Å": "O 1.60, O 1.61, O 1.61, O 1.78", "guest's_Bader_charge_e": 1.76, "cell's_moment_μB": 0, "film's_strain_energy_eV": 3.86, "atoms_within_3.6_Å_of_the_guest_xyz": "O 0.81 -0.05 -1.38; O -0.03 -1.00 1.25; O -1.49 0.52 -0.34; O 0.49 1.59 0.64; Al -1.07 2.17 0.02; Hf 0.63 0.53 2.61; Al 2.42 0.75 -1.27; Hf -0.45 -0.86 -2.81; O 2.99 0.68 0.44; O -1.54 0.69 2.65; Al 0.91 -2.41 2.12; O -2.31 -1.42 -2.00; Hf -3.35 -0.05 -0.69; O 2.15 -0.98 2.49; O 0.04 -2.91 -1.90; Al 2.33 2.49 0.76"}, "highest_top": {"distance_from_the_lowest_site_Å": 4.7, "film's_bonds_changed_since_then": {"broken": {"Al–O": 1, "Hf–O": 4}, "made": {"Al–O": 2, "Hf–O": 3}}, "neighbours_Å": "O 1.52, O 1.54, O 1.66", "guest's_Bader_charge_e": 1.75, "cell's_moment_μB": 0, "film's_strain_energy_eV": 4.28, "atoms_within_3.6_Å_of_the_guest_xyz": "O 0.04 0.29 1.50; O 0.42 0.95 -1.13; O 0.72 -1.45 -0.37; Al 1.72 -0.28 -1.40; Al 0.57 -1.68 1.62; O -1.23 -2.08 1.33; Al -1.46 1.42 2.06; O -1.51 -1.48 -2.36; O 2.37 -1.07 1.96; O -2.91 1.18 0.93; O 3.28 -0.30 -0.65; Hf -0.14 2.92 -1.69; Al 0.59 -3.35 -0.59; O -0.39 2.83 1.96; Al 1.58 0.27 3.12; Al -2.87 -1.87 0.76; Al 1.41 2.92 1.52"}, "hops": [{"top_eV": 1.88, "neighbours_at_the_top_Å": "O 1.49, O 1.55, O 1.59", "next_site_eV": 0.72, "neighbours_there_Å": "O 1.56, O 1.58, O 1.69, O 1.72", "guest_moves_Å": 2.9, "film's_largest_move_Å": 1.4}, {"top_eV": 2.51, "neighbours_at_the_top_Å": "O 1.52, O 1.54, O 1.66", "next_site_eV": 0.94, "neighbours_there_Å": "O 1.49, O 1.53, O 1.56", "guest_moves_Å": 3.6, "film's_largest_move_Å": 2.1, "lesser_sites_passed": 9}, {"top_eV": 2.13, "neighbours_at_the_top_Å": "O 1.46, O 1.47, Al 2.51", "next_site_eV": 0.95, "neighbours_there_Å": "O 1.50, O 1.51, O 1.53", "guest_moves_Å": 2.2, "film's_largest_move_Å": 1.0, "lesser_sites_passed": 3}, {"top_eV": 2.21, "neighbours_at_the_top_Å": "O 1.52, O 1.53, O 1.60", "next_site_eV": 1.58, "neighbours_there_Å": "O 1.56, O 1.62, O 1.66, O 1.69", "guest_moves_Å": 2.1, "film's_largest_move_Å": 2.5, "lesser_sites_passed": 4}, {"top_eV": 2.31, "neighbours_at_the_top_Å": "O 1.58, O 1.63, O 1.65, O 2.08", "next_site_eV": 1.55, "neighbours_there_Å": "O 1.54, O 1.56, O 1.56", "guest_moves_Å": 0.2, "film's_largest_move_Å": 1.9}, {"top_eV": 2.26, "neighbours_at_the_top_Å": "O 1.52, O 1.53, O 1.62, O 2.19, Al 2.23, Al 2.28", "next_site_eV": 0.31, "neighbours_there_Å": "O 1.63, O 1.64, O 1.69, O 1.81", "guest_moves_Å": 3.4, "film's_largest_move_Å": 0.8, "lesser_sites_passed": 4}], "film's_bonds_changed_at_the_end": {"broken": {"Al–O": 4, "Hf–O": 6}, "made": {"Al–O": 2, "Hf–O": 7}}, "lasting_change_in_the_film_eV": 0.02}}}, "doubts": ["Some of these results are doubtful; see the notes after them."], "notes_on_the_results": {"doubts": ["In the single step over the highest top in cell 2, one of the film's atoms moves 1.4 Å, and the guest only 0.3 Å. That may be what frees the guest, or a lower chain may avoid it."]}, "run_times": ["further relaxations at one charge, in r²SCAN at the searches' cutoff, in our DFT code, 2 runs (113 atoms): 77 to 79 s each on one H100.", "a stretch of the search for hops, in r²SCAN at the searches' cutoff, in our DFT code, 4 runs (113 atoms): 397 to 705 s each on one H100.", "searches for saddles and their ends with a learned potential, and not DFT, 4 runs (113 atoms): 389 to 580 s each on one shared H100.", "saddles from proposed paths, in r²SCAN at the searches' cutoff, in our DFT code, 2 runs (113 atoms): 115 to 209 s each on one H100.", "single points in r²SCAN, with the search for lower states, in our DFT code, 8 runs (112 to 113 atoms): 160 to 605 s each on 8 vCPUs (AMD EPYC 9755).", "single points in r²SCAN, then r²SCAN+rVV10, then PBEsol, with the search for lower states, in our DFT code, 5 runs (113 atoms): 114 to 161 s each on 8 vCPUs (AMD EPYC 9755).", "single points in HSE06, then DD-PBE0, with the search for lower states, in our DFT code, 5 runs (113 atoms): 16 to 24 s each on one H100.", "relaxations of the film with the guest taken out, in r²SCAN at the searches' cutoff, in our DFT code, 2 runs (112 atoms): 261 to 271 s each on 4 vCPUs (AMD EPYC 9755).", "bands that could complete a lower chain, in r²SCAN at the searches' cutoff, in our DFT code (113 atoms): 31 s on one H100."]}